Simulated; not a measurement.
{"formula": "BaSr2S3", "space_group": "P-3m1", "property": "orbital make-up of the electronic states", "method": {"name": "r²SCAN+rVV10, with Löwdin's projections of the states", "program": "our DFT code", "known_error": "In our tests on 61 crystals, our DFT code and VASP agreed within 0.05 eV on a centre and 1 point on a share nine times in ten, but another choice of orbitals often changes a share by 10 to 60% of itself, and typically moves a centre by 0.1 eV, or by 0.3 for an early metal's d and 0.7 for a metal's p."}, "notes": ["Our DFT code projects the states on free atoms' orbitals, made orthogonal by Löwdin's method, and our own script averages over energy, so counts and shares are approximate.", "A shell's centre is the mean energy of the middle 80% of its filled states, over all its element's atoms, and its marks are the means around their 10% and 90% points. Its count includes its share of the bonds, so a formally empty shell has one too.", "Energies are from the valence-band top, and states are counted down to −17 eV. A shell may have gaps between its marks, so its centre is a mean and needn't be a level. Weight in a distant band can pull a mark far out, and the centre too.", "The shares of the highest filled and the lowest empty state are means over any states that are degenerate with them. Those within 0.3 eV can differ, since a flatter band nearby can outweigh that state.", "The rest of the states lies in shells that aren't named, such as most elements' outer s, or in no orbital, as between the atoms. Most metals' empty p shells aren't projected on, so their neighbours' counts and shares take in part of that weight.", "The empty d shells of Ba and Sr are projected on for the shares, and not for the counts.", "The d shells of Ba and Sr are wide enough to take in part of the neighbours' states, so their weight in the filled states can be too high.", "These states are calculated without spin–orbit coupling, which would split Ba 5p.", "The remaining notes are on the crystal's structure and ground state.", "The gap in r²SCAN+rVV10 is typically 20 to 30% too narrow, by our tests."], "structure": {"cell": {"a": 4.338, "c": 10.658}, "sites": [["Ba", "1a", 0, 0, 0], ["Sr", "2d", "1/3", "2/3", 0.3396], ["S", "1b", 0, 0, 0.5], ["S", "2d", "1/3", "2/3", 0.8206]], "relaxed_in": "r²SCAN+rVV10", "starting_structure": "a calculated one from the Open Quantum Materials Database"}, "values": {"filled_shells": {"Ba 5p": {"electrons_per_atom": 6.0, "centre_eV": -11.57, "lower_mark_eV": -12.3, "upper_mark_eV": -10.2}, "S 3p": {"electrons_per_atom": 5.5, "centre_eV": -0.98, "lower_mark_eV": -1.8, "upper_mark_eV": -0.4}}, "shares_within_0.3_eV_of_the_valence_band_top_percent": {"S 3p": 92, "Sr 4d": 3, "Ba 5d": 2, "the rest": 2}, "shares_within_0.3_eV_of_the_conduction_band_bottom_percent": {"Ba 5d": 49, "Sr 4d": 45, "S 3p": 3, "the rest": 3}, "shares_of_the_highest_filled_state_percent": {"S 3p": 98, "the rest": 2}, "shares_of_the_lowest_empty_state_percent": {"Ba 5d": 49, "Sr 4d": 49, "S 3p": 1, "the rest": 2}}, "ground_state": {"method": "r²SCAN+rVV10", "program": "our DFT code", "energy_above_hull_meV_per_atom": 12, "magnetic_order": "none"}, "notes_on_the_results": {"notes": ["The highest energy at which Ba 5p holds most of the states is −11.30 eV, and the next band begins 0.20 eV above that."]}, "run_times": {"this_property": ["Our DFT code, r²SCAN+rVV10 single point with density of states, 2 runs (6 atoms, 147 k-points, 1,350-point k-mesh for the density of states): 11 to 12 s each on 16 vCPUs (AMD EPYC).", "Of these, the runs added for the analysis of the shells (methods run: r²SCAN+rVV10) used 2.9 vCPU-minutes.", "Of these, the runs added for the analysis of the band edges (methods run: r²SCAN+rVV10) used 3.2 vCPU-minutes.", "A calculation may also rest on runs that weren't added for it."]}}